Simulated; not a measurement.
{"formula": "Rb2S2", "space_group": "P-62m", "property": "point defect", "of": {"defect": "P on S's site", "site": ["S", "4h", "1/3", "2/3", 0.1786]}, "method": {"name": "r²SCAN+rVV10 supercell at one k-point, searched from several starting structures in PBEsol, corrected for its size, and set against HSE06's band edges", "program": "VASP 6.6.1, with our DFT code for the band edges and the permittivity, and pydefect 0.10.1 for the correction", "known_error": "Twenty-four acceptors' levels were 0.26 eV from measured ones on average, and mostly too deep; formation energies were 0.5 eV off for Schottky and Frenkel pairs, nearly all in halides, and a like calculation of neutral oxygen vacancies was 0.8 eV off."}, "notes": ["Charges from +1 to −1 were calculated, in a supercell of 48 atoms whose images lie 10.7 Å apart. There, at one mean-value k-point, away from Γ, VASP relaxed 13 defect structures with PBEsol, and then, with r²SCAN+rVV10, the best at each charge that the defect held. A relaxation stops, often at its first step in the second functional, once it is predicted to gain under 4 meV more in the first or 8 meV in the second, and that gain is counted. One that runs out of steps may have up to 50 meV left. The size correction (after Kumagai and Oba) uses a static permittivity of 4.7 to 6.4 by axis. Of two sites it is on the one that is lowest at a charge of −1, by 0.02 eV in PBEsol. Its other charges were started only there, and on another site its levels may differ.", "The remaining notes are on the crystal's structure and ground state.", "The gap in r²SCAN+rVV10 is typically 20 to 30% too narrow, by our tests."], "caution": "Some of these results are doubtful; see the notes after them.", "structure": {"cell": {"a": 8.855, "c": 5.981}, "sites": [["Rb", "3f", 0.3054, 0, 0], ["Rb", "3g", 0.6408, 0, 0.5], ["S", "2e", 0, 0, 0.3228], ["S", "4h", "1/3", "2/3", 0.1786]], "relaxed_in": "r²SCAN+rVV10", "starting_structure": "a calculated one from the Materials Project"}, "values": {"host_band_gap_eV": 2.67, "stable_charges": [1, 0, -1], "transition_levels": [{"charges": "+1/0", "above_valence_band_eV": 0.1, "below_conduction_band_eV": 2.57}, {"charges": "0/-1", "above_valence_band_eV": 1.81, "below_conduction_band_eV": 0.87}], "formation_energy_with_fermi_level_at_valence_band_top_eV": {"+1": 2.69, "0": 2.8, "-1": 4.61}, "formation_energy_with_fermi_level_in_mid_gap_eV": 2.8, "growth_for_these_energies": {"favours_the_defect": "most", "chemical_potentials_from_elements_at_0_K_eV": {"P": -2.29, "S": -0.73}, "in_equilibrium_with": ["solid Rb₂S from the Materials Project", "solid Rb₃PS₄ from the Materials Project"]}, "unpaired_electrons": {"+1": null, "0": 1, "-1": 0}, "capture_of_a_carrier": {"charge_before": -1, "captures": "hole", "zero_phonon_line_eV": 1.81, "relaxation_energy_eV": 0.59, "mean_phonon_energy_meV": 39, "huang_rhys_factor": 15.2, "classical_barrier_to_nonradiative_capture_eV": 0.63, "emission_peak_if_radiative_eV": 1.22, "emission_width_at_300_K_eV": 0.45}}, "ground_state": {"method": "r²SCAN+rVV10", "program": "our DFT code", "energy_above_hull_meV_per_atom": 0, "magnetic_order": "none"}, "notes_on_the_results": {"notes": ["Aligned by the mean electrostatic potential, HSE06's valence-band top lies 0.43 eV below r²SCAN+rVV10's, and its conduction-band bottom 0.40 eV above r²SCAN+rVV10's, whose gap is 1.85 eV with the supercell's settings. Unless it is said below, a deep level stays put while those edges move, so its depth changes by that edge's shift.", "At a charge of −1, it has 2 S at 2.15 Å, where S had 1 S at 2.14 Å, and lies 1.1 Å off the site, and one S atom has moved 2.8 Å towards the defect's site. At a charge of 0, with one unpaired electron and 76% of the atoms' spin on one P and one S, it has 2 S at 2.06 Å, where S had 1 S at 2.14 Å, and lies 1.0 Å off the site, and one S atom has moved 2.9 Å towards the defect's site. At a charge of +1, with two unpaired electrons and 85% of the atoms' spin on one P and one S, it has 1 S at 2.02 Å, where S had 1 S at 2.14 Å.", "At a charge of −1 the defect can capture a hole from the valence-band top, which frees 1.81 eV. The atoms then move, by 3.5 amu^½ Å in mass-weighted distance, and give 0.59 eV to phonons, so the emission peaks at 1.22 eV. Of that relaxation, 0.24 eV is the correction for the cell's size, mostly for the ions' polarisation beyond it. The motion and its forces are only those within the cell. By the forces that set off that motion, the phonons' mean energy is 39 meV, and so the Huang–Rhys factor is 15. That makes the band 0.36 eV wide at half its height in the cold, and 0.45 eV at 300 K. The two states' parabolas cross 0.63 eV up, which is the classical barrier to capture without light. Any error in HSE06's gap passes into these energies. Stiff modes rule the phonons' mean energy, so the Huang–Rhys factor is a lower bound. The hole is taken from its band's edge, though by this method it first traps itself in this crystal, by 0.39 eV, which would lower the zero-phonon line by as much. In our tests in GaN, this method's emission peaks were 0.15 to 0.9 eV too low.", "The spin isn't settled, since with no unpaired electrons the charge of +1 lies only about 0.02 eV higher than with two.", "The level (+1/0) lies inside r²SCAN's own valence band, and would leave the gap if it moved with that edge to HSE06's. The level (+1/0) lies so near the valence-band top that the charge +1 may not be stable. By this method, the last hole at a charge of +1 is bound hardly more deeply, if at all, than one that traps itself in the perfect crystal, which gains 0.39 eV with its self-interaction avoided. So it may belong or pass to the host, and that charge may not be stable. Each charge's spin was chosen at a k-point that splits degenerate levels, and in PBEsol unless another came close there, so a higher one may be the true one. Only the nearest neighbours are listed, so longer bonds may be left out. HSE06 often makes so wide a gap too narrow, by a few tenths of an eV or, in the widest, by over 2 eV, so levels may lie further from one edge or both than is given, and one just inside the true gap may be missed. The edges' error also passes into the formation energies of charged states, and of those with a shallow or localised carrier.", "Another form of this crystal is 1 meV per atom lower, so this one may be unstable to a distortion that this supercell can't hold."]}, "run_times": {"this_property": ["Our DFT code, r²SCAN single point, 2 runs (12 atoms): 10 s (36 k-points) and 16 s (175 k-points) on 4 vCPUs (AMD EPYC).", "Our DFT code, r²SCAN single point with band energies (12 atoms, 36 k-points, bands at 45 k-points): 9 s on 16 vCPUs (AMD EPYC).", "Our DFT code, r²SCAN single point with band energies, 2 runs (12 atoms, 36 k-points): 13 s (bands at 13 k-points) and 15 s (bands at 11 k-points) on 4 vCPUs (AMD EPYC).", "Our DFT code, HSE06 single point (12 atoms, 36 k-points): 38 s on 16 vCPUs (AMD EPYC).", "Our DFT code, r²SCAN single point with band energies (12 atoms, 80 k-points, bands at 4 k-points): 12 s on 4 vCPUs (AMD EPYC).", "Our DFT code, r²SCAN DFPT Γ-point phonons, permittivity and Born charges with their ground state (12 atoms, 45 k-points, further k-points of its own for the field's response): 40 s on 16 vCPUs (AMD EPYC).", "pydefect, finite-size charge corrections, 14 runs: 2 to 3 s each on 4 vCPUs, summing to 37 s.", "Its runs, timed or not, include those on the perfect crystal, and any on an element, but not those behind its hull of competing phases."]}}